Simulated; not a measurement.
{"formula": "CsCaVS4", "space_group": "P2_1/m", "property": "band gap under pressure", "method": {"name": "r²SCAN+rVV10, from cells of slightly less and more volume with the shape and atoms relaxed, at 0 K", "program": "dft", "known_error": "In our tests of r²SCAN on nine mostly stiff crystals without moments, the gap's dE/d ln V was on average 1.0 eV from the measured one and its dE/dP 7 meV per GPa, though a soft crystal's error per GPa can be many times that."}, "notes": ["The remaining notes are on the crystal's structure and ground state.", "The gap in r²SCAN+rVV10 is typically 20 to 30% too narrow, by our tests."], "caution": "Some of these results are doubtful; see the notes after them.", "values": {"gap_slope_with_pressure_meV_per_GPa": -60.8, "gap_slope_with_log_volume_eV": 1.31, "least_direct_gap_slope_with_log_volume_eV": 0.55, "hydrostatic_bulk_modulus_GPa": 21.5}, "structure": {"cell": {"a": 6.415, "b": 6.745, "c": 9.404, "beta": 109.28}, "sites": [["Cs", "2e", 0.2219, 0.25, 0.4329], ["Ca", "2e", 0.2744, 0.25, 0.9591], ["V", "2e", 0.7034, 0.25, 0.8297], ["S", "2e", 0.904, 0.25, 0.0595], ["S", "2e", 0.9018, 0.25, 0.686], ["S", "4f", 0.5139, 0.498, 0.2104]], "relaxed_in": "r²SCAN+rVV10", "starting_structure": "a calculated one from the Alexandria database"}, "ground_state": {"method": "r²SCAN+rVV10", "program": "dft", "energy_above_hull_meV_per_atom": 0, "band_gap_eV": 1.63, "magnetic_order": "none"}, "notes_on_the_results": {"notes": ["With 2% less and more volume (steps of 0.02 in ln V), and the shape and atoms relaxed, the pressure changes by +0.45 and −0.41 GPa, which is a bulk modulus of 21.5 GPa. Each 1% of volume changes a by 0.45%, b by 0.33% and c by 0.10%, and the angles too.", "The r²SCAN+rVV10 gap changes by −27 meV when squeezed and by +26 meV when stretched, so dE/d ln V is 1.31 eV and dE/dP is −60.8 meV per GPa.", "The least direct gap changes by −11 meV when squeezed and by +11 meV when stretched, so its dE/d ln V is 0.55 eV and its dE/dP is −25.8 meV per GPa.", "Its elastic constants didn't settle whether the structure is mechanically stable, and these results are for it with its symmetry kept.", "A slope of under 1 eV in the volume is within the method's error, so even its sign is unsure."]}, "run_times": {"this_property": ["r²SCAN+rVV10 relaxation in a fixed cell, 7 runs (14 atoms, 96 k-points): from 13 s (2 steps) to 33 s (5 steps) on 16 vCPUs (Intel Xeon), summing to 3.0 min.", "r²SCAN+rVV10 single point with band energies, 3 runs (14 atoms, 24 k-points): from 8 s (bands at 52 k-points) to 11 s (bands at 59 k-points) on 16 vCPUs (Intel Xeon), summing to 30 s.", "Together these used 55 vCPU-minutes."]}}